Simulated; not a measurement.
{"formula": "TlCuPaSe4", "space_group": "P2_1/m", "property": "Bader charges", "method": {"name": "r²SCAN+rVV10, with Bader's analysis of the density", "program": "our DFT code", "known_error": "In our tests on over 100 crystals, our DFT code's and VASP's mean charges of an element differed by 0.01 e in the median, and by about 0.3 e at most, in perchlorates, where our DFT code's match a calculation with all the electrons."}, "notes": ["Sites are numbered by element in the order of the structure's list, and are given only where an element's atoms differ by 0.05 e or more.", "A Bader charge is not an oxidation state: in a salt it's usually smaller, and in an alloy it also counts how the atoms share the space.", "Our own script averages the atoms' charges, and gives any maximum of the density on a bond between two like atoms of a non-metal or metalloid to those atoms.", "Electrons between the atoms, as in an electride, count as an atom's unless the density has a maximum there.", "The values leave out spin–orbit coupling.", "The remaining notes are on the crystal's structure and ground state.", "Few compounds of Pa have been made, so a missing competing phase is likelier than usual."], "structure": {"cell": {"a": 6.917, "b": 5.788, "c": 9.124, "beta": 108.82}, "sites": [["Tl", "2e", 0.2527, 0.25, 0.4477], ["Cu", "2e", 0.7555, 0.25, 0.8239], ["Pa", "2e", 0.2312, 0.25, 0.9395], ["Se", "2e", 0.9335, 0.25, 0.0936], ["Se", "2e", 0.946, 0.25, 0.651], ["Se", "4f", 0.4772, 0.511, 0.7921]], "relaxed_in": "r²SCAN+rVV10", "starting_structure": "a calculated one from the Alexandria database"}, "values": {"mean_charges_e": {"Tl": 0.62, "Cu": 0.36, "Pa": 2.11, "Se": -0.77}, "charges_of_unlike_sites_e": {"Se1": -0.9, "Se2": -0.83, "Se3": -0.68}, "mean_basin_volumes_Å3": {"Tl": 29.5, "Cu": 13.2, "Pa": 19.5, "Se": 27.7}}, "ground_state": {"method": "r²SCAN+rVV10", "program": "our DFT code", "energy_above_hull_meV_per_atom": 0, "magnetic_order": "none"}, "run_times": {"this_property": ["Our DFT code, r²SCAN+rVV10 single point with Bader charges (14 atoms, 270 k-points): 48 s on 16 vCPUs (Intel Xeon)."]}}